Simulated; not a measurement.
{"formula": "FePt3", "space_group": "Cmmm", "property": "magnetic ground state among collinear orders", "method": {"name": "r²SCAN", "program": "dft", "known_error": "On metals of V to Ni other than oxides and halides in our tests, it told rightly whether a magnet has a net moment or is an antiferromagnet in 82 of 96, made strong magnets' net moments 14% too large on average, and gave moments to 13 of 22 that have no magnetic order. Its competing phases and elements may have used any of our builds. Put on one zero, their energies agreed within 0.13 meV per atom in nine of ten, but about one magnetic run in fifty ended in another state."}, "notes": ["The moments are spins alone, and a site's is that within a sphere whose radius is about 0.4 of its atom's shortest bond.", "A label such as Pt1 counts that element's sites, in the structure's order.", "The values with spin–orbit coupling rest on a further run, with no atom moved and the spins started along c. All the others leave it out.", "Moments that are too large can reverse the polarisation's sign, as they do in iron.", "r²SCAN puts the magnetic metals Cr, Fe and Co too low in energy beside many of their compounds, so one that has been made can seem unstable, most of all where that element is among its competing phases.", "In our tests r²SCAN made most magnetic metals' net moments too large, a few by over half. A weak moment can be several times too large, and even a large one may not be real."], "caution": "Some of these results are doubtful; see the notes after them.", "values": {"magnetic_order": "ferromagnetic", "kind_of_order_is_decided_in_this_method": true, "net_moment_μB_per_formula_unit": 4.44, "magnetisation_T": 0.88, "site_moments_μB": {"Fe": 3.44, "Pt1": 0.35, "Pt2": 0.4}, "spin_polarisation_at_fermi_level_percent": -39, "with_spin_orbit": {"sizes_of_spin_moments_μB": {"Fe": 3.43, "Pt": 0.36}, "net_spin_moment_μB_per_formula_unit": 4.36}, "without_it_on_the_same_k_points": {"sizes_of_spin_moments_μB": {"Fe": 3.45, "Pt": 0.4}, "net_spin_moment_μB_per_formula_unit": 4.5}, "list_of_orders": [{"order": "parallel spins", "energy_meV_per_magnetic_atom": 0}, {"order": "spins opposed in none of the Fe–Fe pairs at 2.77 Å, all at 4.75 Å and none at 5.48 Å", "energy_meV_per_magnetic_atom": 16.0}, {"order": "spins opposed in none of the Fe–Fe pairs at 2.77 Å, half at 4.75 Å and none at 5.48 Å", "energy_meV_per_magnetic_atom": 28}, {"order": "spins opposed in none of the Fe–Fe pairs at 2.77 Å, half at 4.75 Å and all at 5.48 Å", "energy_meV_per_magnetic_atom": 28}, {"order": "spins opposed in all of the Fe–Fe pairs at 2.77 Å, none at 4.75 Å and none at 5.48 Å", "energy_meV_per_magnetic_atom": 127}]}, "measured": ["Measured on FePt3 (Pm-3m): ordered moment 3.3 μB (for Fe, neutron diffraction).", "Measured on FePt3 (phase not stated): ordered moment 3.3 μB (for Fe).", "Measured on Fe0.25Pt0.75 (alloy, Fm-3m): saturation moment per atom 0.94 μB (4.2 K, magnetization).", "Measured on Pt3Fe (disordered, Fm-3m): saturation moment per atom 1 μB (disordered by plastic deformation, 24.9 at.% Fe).", "Measured on FePt3 (disordered fcc, Fm-3m): saturation moment per atom 1 μB (disordered by cold working, low temperature)."], "structure": {"cell": {"a": 5.472, "b": 7.787, "c": 2.765}, "sites": [["Fe", "2a", 0, 0, 0], ["Pt", "2b", 0.5, 0, 0], ["Pt", "4f", 0.25, 0.25, 0.5]], "relaxed_in": "r²SCAN", "starting_structure": "a calculated one from the Alexandria database"}, "ground_state": {"method": "r²SCAN", "program": "dft", "energy_above_hull_meV_per_atom": 79}, "notes_on_the_results": {"notes": ["By their coarse meshes of k-points, the list's energies can be several meV off.", "The polarisation is averaged over about 0.1 eV, and is negative since it favours the minority spin.", "The crystal lies 79 meV per atom above another structure of this formula, a measured one (COD 9013737) in space group Pm-3m.", "This is the lowest state found from 12 collinear starts. The list's distances and energies, per Fe, are from rougher runs with fewer k-points, on the structure relaxed from parallel spins. With the two compared states relaxed and with the full k-points, the best other state lies 10.9 meV per Fe higher. The list leaves out further states, from +73 up."]}}